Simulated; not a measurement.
{"formula": "PdAsSe3", "space_group": "P2_1/m", "property": "orbital make-up of the electronic states", "method": {"name": "r²SCAN+rVV10, with Löwdin's projections of the states", "program": "our DFT code", "known_error": "In our tests on 61 crystals, our DFT code and VASP agreed within 0.05 eV on a centre and 1 point on a share nine times in ten, but another choice of orbitals often changes a share by 10 to 60% of itself, and typically moves a centre by 0.1 eV, or by 0.3 for an early metal's d and 0.7 for a metal's p."}, "notes": ["Our DFT code projects the states on free atoms' orbitals, made orthogonal by Löwdin's method, and our own script averages over energy, so counts and shares are approximate.", "A shell's centre is the mean energy of the middle 80% of its filled states, over all its element's atoms, and its marks are the means around their 10% and 90% points. Its count includes its share of the bonds, so a formally empty shell has one too.", "Energies are from the Fermi level, and states are counted down to −12 eV, or −17 for As 4s, As 4p and Se 4p. A shell may have gaps between its marks, so its centre is a mean and needn't be a level. Weight in a distant band can pull a mark far out, and the centre too.", "Densities of states are of both spins, and are converged to about 5%, except beside narrow peaks and in dips. Those at the Fermi level are averaged over about 0.1 eV, so beside a steep edge they take in its tail.", "The rest of the states lies in shells that aren't named, such as most elements' outer s, or in no orbital, as between the atoms. Most metals' empty p shells aren't projected on, so their neighbours' counts and shares take in part of that weight.", "These states are calculated without spin–orbit coupling, which would split Se 4p."], "values": {"filled_shells": {"Pd 4d": {"electrons_per_atom": 8.9, "centre_eV": -3.72, "lower_mark_eV": -5.5, "upper_mark_eV": -1.9}, "As 4s": {"electrons_per_atom": 1.8, "centre_eV": -11.14, "lower_mark_eV": -15.5, "upper_mark_eV": -3.6}, "As 4p": {"electrons_per_atom": 2.9, "centre_eV": null, "lower_mark_eV": null, "upper_mark_eV": -1.8}, "Se 4p": {"electrons_per_atom": 4.3, "centre_eV": -3.72, "lower_mark_eV": -6.7, "upper_mark_eV": -1.2}}, "states_at_the_fermi_level_per_eV_per_atom": 0.75, "mean_states_per_eV_per_atom_in_ranges_from_the_fermi_level": {"−1.5 to 0 eV": 0.36, "−0.3 to 0 eV": 0.59, "0 to 0.3 eV": 0.69, "0 to 1.5 eV": 0.41}, "shares_at_the_fermi_level_percent": {"Se 4p": 57, "Pd 4d": 25, "As 4p": 8, "As 4s": 3, "the rest": 6}, "states_at_the_fermi_level_per_eV_per_atom_of_its_element": {"Pd 4d": 0.95, "As 4s": 0.11, "As 4p": 0.3, "Se 4p": 0.71}}, "structure": {"cell": {"a": 6.365, "b": 3.724, "c": 9.075, "beta": 90.53}, "sites": [["Pd", "2e", 0.0835, 0.25, 0.3217], ["As", "2e", 0.411, 0.25, 0.6976], ["Se", "2e", 0.0867, 0.25, 0.8344], ["Se", "2e", 0.4041, 0.25, 0.158], ["Se", "2e", 0.7816, 0.25, 0.501]], "relaxed_in": "r²SCAN+rVV10", "starting_structure": "a calculated one from the Alexandria database"}, "ground_state": {"method": "r²SCAN+rVV10", "program": "our DFT code", "energy_above_hull_meV_per_atom": 70, "magnetic_order": "none"}, "notes_on_the_results": {"notes": ["Part of As 4p lies far down, among the s bands, which pull its lower mark down to −12.0 eV, and can pull its centre too, which comes out at −5.07 eV, so neither is given as a value.", "Within 1.5 eV of the Fermi level the density of states, per eV and atom and averaged over about 0.1 eV, is highest (0.77) at +0.05 eV. It stays above half of that from −0.28 to +0.88 eV. Within 1.5 eV of the Fermi level it is lowest (0.012) at +1.20 eV."]}, "run_times": {"this_property": ["Our DFT code, r²SCAN+rVV10 single point with density of states (10 atoms, 240 k-points, 1,584-point k-mesh for the density of states): 66 s on 16 vCPUs (Intel Xeon)."]}}